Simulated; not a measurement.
{"material": "amorphous SiO₂/largely crystalline HfO₂ with an oxide layer of 75% Ca and 25% P", "family": "dipole layers between amorphous silica and largely crystalline hafnia", "design": {"dopant": "P", "codopant": "Ca", "share": 75}, "added_cations_1e14_per_cm2": {"Ca": 5.44, "P": 1.81}, "method": "Learned potentials made this structure. NEP89 quenched the two films, and PET-MAD relaxed them, and then, with every mass set to 25 u, melted the middle of the stack at 5000 K, held it at 3200 K for 4.5 ps, cooled it to 1400 K in 9 ps and then to 100 K, and relaxed it. r²SCAN at 500 eV (PAW, Γ point, dipole correction) then relaxed it for up to 12 steps, towards 0.12 eV/Å. Atoms tagged 0 stayed where the potentials put them, and those tagged 2 moved as one body. The undoped stacks' and crystalline oxides' values were calculated beforehand in the DFT code, with the same PAW files. A threshold shift is the vacuum step of a blank, which is the same stack with a layer of HfO₂, less this stack's. In trials with P alone, no chain of bonds joined the silica to the hafnia in 3 of 16 cells. The shift of such a cell is that of two separate faces with the oxide between them, and not of a bonded gate stack.", "check_against_measurements": "This method missed its check: for six elements, differences between mean shifts were 0.32 V off, where 0.25 was allowed and predicting no change gives 0.44. That supports a large change's direction, and not its size. The other quantities are unchecked. No measured shift was compared for Ca. No measured shift was compared for P.", "limits": "There is no silicon channel, gate metal or fixed charge, and the layer was put at the interface by hand. The potentials have no explicit long-range electrostatics. PET-MAD's energies favour large dipoles more than r²SCAN's do, so it probably exaggerates differences between layers. The slab's free faces can set its gap. The melt's height is fixed by an assumed volume for each oxide, which the added thickness mostly repeats.", "note": "This is one small glass. Its step scatters from glass to glass by 0.6 to 1.2 V, depending on the layer, so only the mean of many is a prediction. A state's shares are as the DFT code divides it among the atoms, and another division would give other shares.", "zero_of_the_shifts": "The blank only adds HfO₂ to HfO₂, which should shift nothing, yet its vacuum step lies 0.26 ± 0.05 V from that of the stack with no layer, for an unknown cause. So the zero of these shifts is unsure by about that much, and those from the blank were mostly more negative than the measured ones.", "threshold_shift_of_all_cells_V": {"mean": -0.69, "standard_error": 0.088, "cells": 128, "mean_from_the_stack_with_no_layer": -0.425}, "r2SCAN": {"vacuum_step_hafnia_less_silica_eV": 0.696, "slab_gap_eV": 4.343, "highest_filled_state_shares": {"Si": 0.0, "O": 0.96, "Hf": 0.03, "Ca": 0.0, "P": 0.0}, "lowest_empty_state_shares": {"Si": 0.0, "O": 0.44, "Hf": 0.55, "Ca": 0.0, "P": 0.0}, "threshold_shift_V": -1.093, "largest_force_left_eV_per_angstrom": 0.108, "dopants": {"Ca": {"effective_coordination_number": 4.96, "oxygen_bond_angstrom": 2.323, "share_of_its_oxygens_on_Si": 0.46, "share_of_its_oxygens_on_Hf": 0.54}, "P": {"effective_coordination_number": 3.95, "oxygen_bond_angstrom": 1.535, "share_of_its_oxygens_on_Si": 0.12, "share_of_its_oxygens_on_Hf": 0.5}}, "Si_O_Si_bridges": 44, "oxygens_on_one_Si": 9, "O_O_bonds": 0}, "structure_from_the_learned_potentials": {"cell_angstrom": [10.5, 10.5, 30.0], "elements": "Si O O Si Si Si Si O O Si Si O Si O O O O O O Si O O Si O O O O Si O Si O Si O O O O O O Si O O O Si O Si O Si Si O Si O Si Si O O Si O O O O O O O Si O Si O O O O O O O O O O Hf O O O O O O Hf Hf O Hf Hf Hf Hf O Hf O O Hf Hf Hf O O O O O O Hf Hf O O O O O O O Hf O O Hf O O O O O Hf O Hf O O O O O O O Hf O Hf O Hf Hf O O O Hf O Hf Hf O O O Ca P Ca O O O P O O Ca Ca O O Ca Ca O", "tags": "1110011111001010100011011001101010001010101110000111001010011011011101011112112112111111121112112111212211211121221112212111221212211211211122111111111111111111111", "positions_angstrom": [[9.811, 0.503, 13.605], [4.556, 4.654, 10.731], [4.525, 6.332, 12.738], [3.596, 3.694, 6.647], [5.059, 10.08, 8.467], [7.86, 4.436, 12.119], [1.722, 7.362, 11.356], [9.883, 9.936, 12.357], [10.394, 1.844, 12.875], [1.24, 6.302, 13.963], [6.963, 6.134, 8.234], [6.933, 4.547, 8.525], [9.871, 9.273, 10.904], [4.485, 0.013, 5.257], [6.349, 4.471, 12.721], [4.47, 0.942, 7.771], [3.061, 7.99, 10.755], [0.477, 1.61, 7.914], [4.698, 9.013, 7.319], [1.615, 8.083, 7.106], [3.894, 3.674, 13.161], [10.166, 5.684, 9.393], [4.222, 6.594, 6.6], [0.304, 3.686, 11.402], [7.938, 3.466, 10.817], [10.227, 4.294, 7.256], [6.672, 10.283, 8.634], [5.391, 7.65, 13.195], [2.784, 0.059, 11.726], [5.058, 1.201, 6.254], [8.804, 3.798, 13.285], [3.952, 9.093, 5.856], [10.134, 0.009, 9.807], [4.401, 7.62, 5.319], [2.312, 8.982, 5.897], [0.42, 6.954, 7.034], [1.583, 7.537, 12.959], [8.428, 6.353, 7.532], [4.268, 3.38, 9.736], [5.656, 6.439, 7.342], [0.526, 8.194, 10.671], [4.059, 3.789, 8.195], [3.722, 9.346, 11.302], [3.235, 2.401, 10.411], [7.165, 3.225, 9.426], [4.502, 2.638, 5.803], [7.608, 0.792, 7.735], [0.862, 3.185, 7.731], [8.03, 2.126, 8.606], [7.604, 7.228, 11.028], [5.737, 7.53, 14.755], [0.72, 4.782, 10.264], [9.959, 5.845, 7.773], [2.048, 3.235, 6.631], [8.514, 8.494, 10.606], [10.395, 0.1, 8.168], [6.811, 6.912, 9.643], [1.39, 3.783, 9.158], [3.802, 5.15, 5.999], [4.596, 9.856, 9.99], [4.625, 8.966, 12.599], [8.996, 0.065, 7.306], [0.804, 3.374, 14.527], [4.747, 4.795, 12.352], [0.916, 9.347, 7.907], [10.484, 3.652, 13.102], [5.727, 2.568, 9.836], [6.732, 7.667, 12.277], [6.688, 1.162, 6.419], [1.764, 5.82, 10.883], [2.917, 7.122, 7.515], [8.359, 5.882, 11.567], [9.187, 7.67, 20.966], [1.682, 3.831, 19.837], [2.866, 10.011, 18.284], [6.799, 0.396, 24.743], [10.015, 1.023, 18.679], [2.398, 6.524, 18.482], [8.729, 6.172, 23.103], [9.963, 5.396, 19.922], [4.081, 2.789, 18.228], [9.993, 4.132, 22.362], [7.244, 3.777, 17.336], [5.627, 9.908, 20.202], [2.719, 8.315, 19.448], [9.25, 10.094, 19.96], [2.789, 1.357, 19.113], [3.815, 4.907, 17.889], [0.229, 2.506, 21.481], [5.326, 5.973, 23.613], [6.236, 6.225, 21.829], [5.608, 2.575, 21.789], [3.894, 2.358, 20.74], [3.639, 9.564, 23.571], [8.822, 10.047, 16.121], [10.363, 6.078, 21.806], [7.665, 7.751, 22.397], [8.711, 1.3, 17.192], [4.035, 9.889, 15.612], [4.873, 8.393, 19.027], [6.711, 4.974, 24.587], [0.872, 8.476, 20.1], [0.431, 7.673, 22.867], [5.559, 10.015, 23.553], [5.734, 6.648, 19.817], [7.531, 6.109, 19.186], [7.473, 2.839, 22.653], [3.696, 10.361, 20.669], [3.57, 7.725, 21.197], [2.059, 4.365, 16.965], [2.051, 2.636, 22.488], [9.817, 3.989, 17.737], [2.803, 0.707, 22.315], [6.124, 8.043, 23.723], [5.612, 1.168, 16.352], [9.088, 8.342, 18.899], [7.687, 8.961, 17.634], [6.444, 0.428, 21.936], [4.685, 4.259, 22.59], [6.213, 0.631, 18.912], [3.572, 6.704, 24.115], [3.004, 4.266, 21.362], [9.401, 2.541, 19.932], [0.794, 5.086, 18.421], [8.607, 9.43, 23.014], [9.951, 0.964, 22.458], [1.24, 1.562, 17.843], [8.964, 2.56, 24.692], [8.849, 8.074, 15.462], [1.9, 5.798, 22.08], [4.519, 1.45, 23.139], [8.29, 4.233, 19.099], [10.234, 9.641, 17.582], [8.241, 1.088, 23.574], [4.293, 5.136, 19.944], [10.278, 9.412, 21.716], [8.365, 4.215, 23.788], [6.816, 8.385, 20.637], [1.271, 1.009, 20.452], [6.614, 3.182, 19.888], [2.522, 7.831, 22.871], [1.518, 9.762, 22.619], [5.997, 2.338, 17.974], [2.833, 3.769, 15.062], [0.108, 10.402, 14.909], [0.486, 6.875, 15.317], [5.209, 0.955, 13.941], [5.473, 8.568, 16.787], [9.566, 6.828, 15.955], [9.103, 3.204, 15.82], [5.272, 6.272, 17.697], [0.249, 5.341, 13.162], [3.27, 1.703, 15.406], [4.551, 0.797, 15.271], [8.378, 0.626, 14.373], [9.908, 6.867, 17.497], [4.585, 1.572, 12.015], [1.839, 10.389, 16.274], [4.533, 4.278, 16.069], [8.762, 5.592, 15.619], [1.277, 1.529, 10.958], [6.371, 5.521, 15.814], [2.568, 5.654, 14.514]]}, "structure_after_r2SCAN": {"cell_angstrom": [10.5, 10.5, 30.0], "elements": "Si O O Si Si Si Si O O Si Si O Si O O O O O O Si O O Si O O O O Si O Si O Si O O O O O O Si O O O Si O Si O Si Si O Si O Si Si O O Si O O O O O O O Si O Si O O O O O O O O O O Hf O O O O O O Hf Hf O Hf Hf Hf Hf O Hf O O Hf Hf Hf O O O O O O Hf Hf O O O O O O O Hf O O Hf O O O O O Hf O Hf O O O O O O O Hf O Hf O Hf Hf O O O Hf O Hf Hf O O O Ca P Ca O O O P O O Ca Ca O O Ca Ca O", "tags": "1110011111001010100011011001101010001010101110000111001010011011011101011112112112111111121112112111212211211121221112212111221212211211211122111111111111111111111", "positions_angstrom": [[9.889, 0.661, 13.538], [4.648, 4.734, 10.666], [4.551, 6.452, 12.619], [3.596, 3.694, 6.647], [5.059, 10.08, 8.467], [7.894, 4.551, 12.092], [1.738, 7.443, 11.231], [9.925, 10.05, 12.316], [10.468, 1.99, 12.8], [1.288, 6.474, 13.861], [6.963, 6.134, 8.234], [6.933, 4.547, 8.525], [9.876, 9.339, 10.892], [4.485, 0.013, 5.257], [6.39, 4.601, 12.701], [4.47, 0.942, 7.771], [3.035, 8.115, 10.587], [0.477, 1.61, 7.914], [4.698, 9.013, 7.319], [1.615, 8.083, 7.106], [3.925, 3.809, 13.088], [10.171, 5.713, 9.382], [4.222, 6.594, 6.6], [0.339, 3.81, 11.375], [7.966, 3.557, 10.801], [10.227, 4.294, 7.256], [6.672, 10.283, 8.634], [5.361, 7.788, 13.111], [2.704, 0.145, 11.64], [5.058, 1.201, 6.254], [8.862, 3.939, 13.246], [3.952, 9.093, 5.856], [10.14, 0.06, 9.788], [4.401, 7.62, 5.319], [2.312, 8.982, 5.897], [0.42, 6.954, 7.034], [1.652, 7.667, 12.82], [8.428, 6.353, 7.532], [4.307, 3.434, 9.737], [5.656, 6.439, 7.342], [0.478, 8.217, 10.599], [4.059, 3.789, 8.195], [3.658, 9.442, 11.242], [3.239, 2.514, 10.43], [7.18, 3.238, 9.435], [4.502, 2.638, 5.803], [7.608, 0.792, 7.735], [0.862, 3.185, 7.731], [8.03, 2.126, 8.606], [7.588, 7.344, 10.985], [5.737, 7.702, 14.654], [0.767, 4.852, 10.223], [9.959, 5.845, 7.773], [2.048, 3.235, 6.631], [8.503, 8.602, 10.564], [10.395, 0.1, 8.168], [6.814, 6.963, 9.607], [1.39, 3.783, 9.158], [3.802, 5.15, 5.999], [4.604, 9.955, 9.993], [4.512, 9.072, 12.566], [8.996, 0.065, 7.306], [0.878, 3.534, 14.47], [4.797, 4.906, 12.292], [0.916, 9.347, 7.907], [10.545, 3.791, 13.059], [5.742, 2.58, 9.839], [6.685, 7.862, 12.175], [6.688, 1.162, 6.419], [1.841, 5.901, 10.76], [2.917, 7.122, 7.515], [8.349, 6.016, 11.552], [9.285, 8.063, 20.85], [1.773, 4.218, 19.723], [2.948, 10.382, 18.184], [6.899, 0.802, 24.606], [10.177, 1.376, 18.574], [2.515, 6.904, 18.306], [8.829, 6.579, 22.966], [10.076, 5.807, 19.78], [4.195, 3.151, 18.109], [10.093, 4.538, 22.225], [7.369, 4.119, 17.208], [5.708, 10.281, 20.075], [2.817, 8.679, 19.3], [9.372, 10.467, 19.842], [2.902, 1.738, 18.992], [3.923, 5.274, 17.772], [0.329, 2.919, 21.348], [5.426, 6.379, 23.476], [6.344, 6.61, 21.691], [5.702, 2.98, 21.663], [3.984, 2.746, 20.619], [3.739, 9.97, 23.434], [8.941, 10.361, 16.074], [10.464, 6.485, 21.68], [7.765, 8.157, 22.26], [8.853, 1.639, 17.096], [4.227, 10.17, 15.619], [4.97, 8.752, 18.89], [6.811, 5.38, 24.45], [0.96, 8.82, 19.944], [0.531, 8.08, 22.73], [5.659, 10.421, 23.416], [5.85, 7.018, 19.699], [7.648, 6.481, 19.075], [7.573, 3.245, 22.516], [3.792, 10.752, 20.532], [3.672, 8.13, 21.06], [2.168, 4.686, 16.864], [2.151, 3.042, 22.351], [9.936, 4.384, 17.599], [2.903, 1.114, 22.178], [6.224, 8.45, 23.586], [5.773, 1.559, 16.214], [9.265, 8.682, 18.811], [7.839, 9.293, 17.543], [6.544, 0.834, 21.799], [4.785, 4.666, 22.453], [6.284, 0.992, 18.778], [3.672, 7.11, 23.978], [3.094, 4.666, 21.248], [9.529, 2.928, 19.775], [0.899, 5.47, 18.291], [8.707, 9.836, 22.877], [10.051, 1.37, 22.321], [1.382, 1.928, 17.684], [9.063, 2.966, 24.555], [8.92, 8.391, 15.338], [1.999, 6.205, 21.944], [4.619, 1.856, 23.002], [8.407, 4.608, 18.962], [10.387, 9.984, 17.49], [8.341, 1.495, 23.437], [4.386, 5.524, 19.812], [10.373, 9.824, 21.606], [8.465, 4.622, 23.651], [6.897, 8.769, 20.515], [1.356, 1.408, 20.302], [6.728, 3.566, 19.748], [2.622, 8.238, 22.734], [1.617, 10.169, 22.482], [6.105, 2.708, 17.863], [2.914, 3.992, 15.025], [0.225, 10.617, 14.824], [0.546, 7.141, 15.166], [5.405, 1.072, 13.85], [5.654, 8.794, 16.684], [9.632, 7.144, 15.819], [9.186, 3.512, 15.745], [5.41, 6.593, 17.563], [0.292, 5.488, 13.092], [3.433, 1.935, 15.229], [4.735, 1.05, 15.185], [8.464, 0.829, 14.294], [10.004, 7.206, 17.351], [4.536, 1.627, 12.01], [1.983, 10.705, 16.163], [4.626, 4.565, 15.951], [8.827, 5.909, 15.488], [1.249, 1.65, 10.874], [6.468, 5.765, 15.679], [2.626, 5.843, 14.401]]}, "run_times": ["melt and quench of 2 cells with the learned potential PET-MAD, 64 runs (163 atoms): 2,156 to 5,299 s each on 4 vCPUs (AMD EPYC, Intel Xeon).", "r²SCAN relaxation, 128 runs (163 atoms): 114 to 1,486 s each on 16 vCPUs (AMD EPYC, Intel Xeon).", "HSE06 single point, 4 runs (163 atoms): 415 to 686 s each on 16 vCPUs (AMD EPYC, Intel Xeon)."]}